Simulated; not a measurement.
{"formula": "CoNiPt2", "space_group": "Pmmm", "property": "orbital make-up of the electronic states", "method": {"name": "r²SCAN, with Löwdin's projections of the states", "program": "our DFT code", "known_error": "In our tests on 61 crystals, our DFT code and VASP agreed within 0.05 eV on a centre and 1 point on a share nine times in ten, but another choice of orbitals often changes a share by 10 to 60% of itself, and typically moves a centre by 0.1 eV, or by 0.3 for an early metal's d and 0.7 for a metal's p."}, "notes": ["Our DFT code projects the states on free atoms' orbitals, made orthogonal by Löwdin's method, and our own script averages over energy, so counts and shares are approximate.", "A shell's centre is the mean energy of the middle 80% of its filled states, over all its element's atoms, and its marks are the means around their 10% and 90% points. Its count includes its share of the bonds, so a formally empty shell has one too.", "Energies are from the Fermi level, and states are counted down to −12 eV. A shell may have gaps between its marks, so its centre is a mean and needn't be a level. Weight in a distant band can pull a mark far out, and the centre too.", "Densities of states are of both spins, and are converged to about 5%, except beside narrow peaks and in dips. Those at the Fermi level are averaged over about 0.1 eV, so beside a steep edge they take in its tail.", "The rest of the states lies in shells that aren't named, such as most elements' outer s, or in no orbital, as between the atoms. Most metals' empty p shells aren't projected on, so their neighbours' counts and shares take in part of that weight.", "These states are calculated without spin–orbit coupling, which would split Pt 5d.", "The remaining notes are on the crystal's structure and ground state.", "r²SCAN puts the magnetic metals Cr, Fe and Co too low in energy beside many of their compounds, so one that has been made can seem unstable, most of all where that element is among its competing phases.", "r²SCAN can give a metal moments that are too large, or that the real one lacks, and can choose the wrong order."], "values": {"filled_shells": {"Co 3d": {"electrons_per_atom": 7.6, "centre_eV": -2.83, "lower_mark_eV": -5.3, "upper_mark_eV": -0.7}, "Ni 3d": {"electrons_per_atom": 8.7, "centre_eV": -2.08, "lower_mark_eV": -4.4, "upper_mark_eV": -0.6}, "Pt 5d": {"electrons_per_atom": 9.0, "centre_eV": -3.75, "lower_mark_eV": -6.1, "upper_mark_eV": -1.1}}, "states_at_the_fermi_level_per_eV_per_atom": 0.89, "mean_states_per_eV_per_atom_in_ranges_from_the_fermi_level": {"−1.5 to 0 eV": 1.4, "−0.3 to 0 eV": 0.94, "0 to 0.3 eV": 0.89, "0 to 1.5 eV": 0.77}, "shares_at_the_fermi_level_percent": {"Ni 3d": 37, "Co 3d": 29, "Pt 5d": 23, "the rest": 10}, "states_at_the_fermi_level_per_eV_per_atom_of_its_element": {"Co 3d": 1.04, "Ni 3d": 1.33, "Pt 5d": 0.41}}, "structure": {"cell": {"a": 2.686, "b": 3.662, "c": 5.389}, "sites": [["Co", "1a", 0, 0, 0], ["Ni", "1c", 0, 0, 0.5], ["Pt", "2t", 0.5, 0.5, 0.2505]], "relaxed_in": "r²SCAN", "starting_structure": "a calculated one from the Alexandria database"}, "ground_state": {"method": "r²SCAN", "program": "our DFT code", "energy_above_hull_meV_per_atom": 4, "magnetic_order": "ferromagnetic"}, "notes_on_the_results": {"notes": ["Within 1.5 eV of the Fermi level the density of states, per eV and atom and averaged over about 0.1 eV, is highest (2.01) at −1.45 eV. Within 1.5 eV of the Fermi level it is lowest (0.28) at the upper end of that range."]}, "run_times": {"this_property": ["Our DFT code, r²SCAN single point with density of states (4 atoms, 910 k-points, 5,184-point k-mesh for the density of states, spin-polarised): 1.7 min on 16 vCPUs (Intel Xeon)."]}}